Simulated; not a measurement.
{"fragment": "H", "formula": "H", "covered_by": "Me-amd*, 3 in the cell, or 1.9 a nm²", "abbreviations": {"Me-amd": "N,N'-dimethylacetamidinate, C4H9N2"}, "face": "Ru(0001)", "about": "Part of a network of reactions for the thermal atomic layer deposition of Ru on itself. The slab was cut from the crystal at rev-vdW-DF2's lattice (a = 2.711, c = 4.276 Å), and is 6.4 Å thick, with its lowest 50% of atoms held. In rev-vdW-DF2's tests of this slab with Cl, CO and an adatom, a finer k-mesh than the energies' moved an energy of adsorption by up to 0.01 eV (0.5%), a wider cell (where the site was the same) by 0.01 eV (0.6%), and more held layers by 0.07 eV (3.3%), where the percentages are of those energies' mean size.", "method": "Plane-wave PAW DFT in our DFT code. rev-vdW-DF2 made the structures and vibrations, from starts that learned potentials proposed, and r²SCAN+rVV10, optB88-vdW and RPBE are single points on those structures. optB88-vdW is close kin to rev-vdW-DF2, so their agreement shows little. RPBE has no dispersion, so it binds large fragments too weakly, to the slab and to each other. A star marks what is adsorbed. Energies are electronic, with no zero-point energy unless they say so. PET-MAD ran with D3 dispersion. The slab is Ru100, with its lowest 50 atoms held, in a cell of 1.59 nm² by 25 Å, with a dipole correction. Its k-mesh is 2×2 shifted for structures and 3×3 shifted for energies, which are extrapolated from a Gaussian smearing of 0.2 eV. Each energy had a search for lower electronic states. rev-vdW-DF2's also tested for a magnet, and the other methods have spin only where it found one. In a bond or a structure the slab's atoms are marked (s) and the layer's (l), and z is from the slab's highest atom under the layer alone. Atoms count as bonded within 1.22 times the sum of their covalent radii plus 0.1 Å, and hollows of different stacking aren't told apart. Wavenumbers are with the slab held still, so by the reduced mass the stretch of a bond to one of its atoms is too low, by up to about half where that atom is much the lighter. The layer is held still too, so the stretch of a heavy atom's bond to one of its light atoms can be several times too low. The layer's copies are spectators, and whatever the equation names is added to them. Every structure has that same count, which stay whole on the slab but are arranged anew, and its energy is taken against the layer alone, as its own search arranged it, which needn't be the lowest way. What is added can squeeze the spectators into the rest of a small cell, which can cost more than on a wide face at this coverage. Only a metal atom that is added, bare or in a complex, may bond to spectators, and not if one of its ligands is their like. Any other bond to one counts as another species, and so as another step. Whether such a layer would form, or last at a process's temperature, isn't tested here.", "the_layer_alone_in_rev-vdW-DF2": {"copies_by_their_bonds": {"N to 1 Ru; N to 2 Ru": 2, "N to 1 Ru (×2)": 1}}, "known_errors": ["Against 9 binding energies of H, O and small molecules on Ru, Rh and Ir, derived from measurements, the mean absolute error was 0.33 eV (29% of the mean size) in rev-vdW-DF2, 0.49 (43%) in r²SCAN+rVV10, 0.33 (29%) in optB88-vdW and 0.29 (25%) in RPBE. In rev-vdW-DF2, all of them were too strong. RPBE's error is mostly that of NH₃ and two alkanes, which it binds too weakly or not at all. In rev-vdW-DF2, 7 differences between them of over 0.2 eV (0.61 on average) were 25% off, and 100% had the right sign. So rev-vdW-DF2 missed our pass mark (0.2 eV and 25%, with differences under 50% off and 85% right in sign). Trends between faces are barely tested. No measured case had a halogen, a precursor or a large ligand, or was on Mo or a compound.", "That check is of clean faces. Among spectators only two values were checked, water's binding among O on Ru and CO's barrier to burning among O on Rh (with 0.44 of a layer, against the measured 0.5), and the mean absolute error was 0.18 eV (20% of the mean size) in rev-vdW-DF2, 0.33 (37%) in r²SCAN+rVV10, 0.18 (21%) in optB88-vdW and 0.27 (30%) in RPBE. These are too few for a pass.", "A lower arrangement may exist. A fragment that is no step's reactant has seldom had such a start.", "Of 161 random states and tops on covered faces, a search twice as long from another seed found one lower by over 0.1 eV for 29 (18%), by 1.12 eV at most, and only a higher one for 25. It found one for 1 of the 2 that had none.", "In 14 random cases with no spin in the narrower cells, VASP's r²SCAN+rVV10 gave the saddles' heights over their two ends within 0.008 eV of this program's on average (1.0% of their mean size), and 0.04 eV at worst."], "search": "The learned potential PET-MAD relaxed 73 starts, and then 32 changes to the lowest. Some were set aside, as a spectator broke up (9 starts). Another learned potential relaxed the lowest again. DFT relaxed 4 of the proposed structures.", "reaction": "0.5 H2(g) → H*", "its_energy_eV": {"covered": {"rev-vdW-DF2": -0.53, "r²SCAN+rVV10": -0.56, "optB88-vdW": -0.58, "RPBE": -0.6, "range": "0.07 eV, 12% of their mean size (0.05 eV without RPBE)", "signs": "agree"}, "clean": {"rev-vdW-DF2": -0.62, "r²SCAN+rVV10": -0.73, "optB88-vdW": -0.56, "RPBE": -0.47}}, "rise_from_the_clean_face_eV": {"rev-vdW-DF2": 0.09, "r²SCAN+rVV10": 0.17, "optB88-vdW": -0.02, "RPBE": -0.13, "range": "0.30 eV, 293% of their mean size (0.19 eV without RPBE)", "signs": "differ, but only by RPBE's"}, "in_rev-vdW-DF2": {"bonded": "H to 3 Ru", "bonded_on_the_clean_face": "H to 3 Ru", "bonds_to_the_slab_Å": {"H1–Ru(s)": [1.91, 1.91, 1.91]}, "bader_charge_e": -0.28, "work_function_eV": {"the_layer_alone": 3.1, "with_it": 3.28}, "wavenumbers_cm-1": "787 793 1080", "to_the_nearest_spectators_Å": ["H1–H(l) 5.25", "H1–H(l) 5.28", "H1–H(l) 5.28"], "structure_Å": "H1 0.00 0.00 1.01; Ru(s) -0.01 -1.58 -0.05; Ru(s) -1.37 0.80 -0.05; Ru(s) 1.38 0.78 -0.05; H(l) -0.50 5.09 2.21; H(l) -4.17 -3.00 2.21; H(l) 4.68 -2.12 2.21"}, "notes": ["Some of the clean face's values are from a cell of another width."], "run_times": ["a search for a fragment's layers with the learned potential PET-MAD (220 atoms): 5,787 s on 16 vCPUs (AMD EPYC).", "anneals by molecular dynamics, and relaxations with a learned potential, and not DFT (145 atoms): 132 s on one shared H100.", "relaxations with a learned potential, and not DFT, 2 runs (145 to 146 atoms): 2 to 3 s each on one shared H100.", "rev-vdW-DF2 relaxation of a slab in our DFT code, 8 runs (145 to 146 atoms): 208 to 431 s each on 16 vCPUs (AMD EPYC, Intel Xeon).", "rev-vdW-DF2 single point on a slab in our DFT code, with a search for lower electronic states, 3 runs (145 to 146 atoms): 79 to 949 s each on 16 vCPUs (AMD EPYC, Intel Xeon).", "a search for a fragment's poses with the learned potential PET-MAD (101 atoms): 45 s on 16 vCPUs (AMD EPYC).", "a search for a fragment's poses among spectators with the learned potential PET-MAD (146 atoms): 647 s on 16 vCPUs (Intel Xeon).", "r²SCAN+rVV10 single point on a slab in our DFT code, with a search for lower electronic states, 2 runs (145 to 146 atoms): 352 to 436 s each on 16 vCPUs (AMD EPYC).", "optB88-vdW single point on a slab in our DFT code, with a search for lower electronic states, 2 runs (145 to 146 atoms): 139 to 180 s each on 16 vCPUs (AMD EPYC, Intel Xeon).", "RPBE single point on a slab in our DFT code, with a search for lower electronic states, 2 runs (145 to 146 atoms): 77 to 155 s each on 16 vCPUs (AMD EPYC, Intel Xeon).", "rev-vdW-DF2 force constants of an adsorbate by finite differences in our DFT code (146 atoms): 207 s on 16 vCPUs (AMD EPYC)."]}